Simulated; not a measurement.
{"formula": "Bi2I4O13", "space_group": "P2_12_12_1", "property": "relaxed structure and ground state", "method": {"name": "r²SCAN", "program": "dft", "spin_orbit_shift_from": {"band gap": "r²SCAN+SOC", "formation energy": "r²SCAN+SOC"}, "in_general": "The crystal is relaxed with density functional theory in a plane-wave PAW code, using r²SCAN, a meta-GGA functional, with spin. DFT starts from a learned potential's guess (PET-MAD or PET-OMat) where that lies near the starting structure, and from the starting structure too where the guess goes far. A few collinear magnetic orders are tried wherever a moment survives, and the relaxation keeps the starting symmetry unless such an order lowers it. All this is at 0 K, for perfectly ordered crystals, without zero-point energy, spin–orbit coupling, a Hubbard U or long-range dispersion forces."}, "caution": "Some of these results are doubtful; see the notes after them.", "values": {"volume_Å3_per_atom": 15.92, "density_g_per_cm3": 6.22, "formation_energy_eV_per_atom": -0.612, "cohesive_energy_eV_per_atom": 3.06, "band_gap_eV": 3.62, "least_direct_gap_eV": 3.62, "formation_energy_with_spin_orbit_eV_per_atom": -0.544, "band_gap_with_spin_orbit_eV": 3.26, "magnetic_order": "none"}, "structure": {"cell": {"a": 5.763, "b": 12.386, "c": 16.952}, "sites": [["Bi", "4a", 0.2115, 0.1535, 0.174], ["Bi", "4a", 0.2317, 0.5127, 0.2031], ["I", "4a", 0.0607, 0.1409, 0.9694], ["I", "4a", 0.1172, 0.5485, 0.9272], ["I", "4a", 0.1839, 0.8286, 0.2368], ["I", "4a", 0.2377, 0.8334, 0.9099], ["O", "4a", 0.0257, 0.0695, 0.3968], ["O", "4a", 0.0384, 0.5076, 0.5588], ["O", "4a", 0.0408, 0.6324, 0.4263], ["O", "4a", 0.0619, 0.1673, 0.5574], ["O", "4a", 0.0787, 0.5358, 0.8203], ["O", "4a", 0.094, 0.9446, 0.5509], ["O", "4a", 0.087, 0.3307, 0.2028], ["O", "4a", 0.0902, 0.8465, 0.8145], ["O", "4a", 0.1012, 0.2897, 0.39], ["O", "4a", 0.0908, 0.9829, 0.2239], ["O", "4a", 0.1068, 0.1528, 0.8147], ["O", "4a", 0.1322, 0.6671, 0.2633], ["O", "4a", 0.1923, 0.717, 0.5606]], "relaxed_in": "r²SCAN", "starting_structure": "a measured one from the Crystallography Open Database", "before_relaxation": {"space_group": "P2_12_12_1", "cell": {"a": 5.683, "b": 12.394, "c": 16.849}, "sites": [["Bi", "4a", 0.216, 0.1559, 0.175], ["Bi", "4a", 0.2277, 0.5123, 0.2027], ["I", "4a", 0.0604, 0.1405, 0.97], ["I", "4a", 0.1202, 0.547, 0.9276], ["I", "4a", 0.1887, 0.8279, 0.2353], ["I", "4a", 0.236, 0.8325, 0.9115], ["O", "4a", 0.0286, 0.0683, 0.3987], ["O", "4a", 0.0369, 0.5066, 0.5579], ["O", "4a", 0.0416, 0.632, 0.4238], ["O", "4a", 0.0634, 0.1642, 0.5576], ["O", "4a", 0.0818, 0.537, 0.8196], ["O", "4a", 0.0861, 0.9418, 0.5498], ["O", "4a", 0.0867, 0.3312, 0.2025], ["O", "4a", 0.0867, 0.8439, 0.8164], ["O", "4a", 0.0963, 0.2881, 0.3918], ["O", "4a", 0.0968, 0.9816, 0.2249], ["O", "4a", 0.1012, 0.1552, 0.8149], ["O", "4a", 0.1296, 0.6646, 0.2623], ["O", "4a", 0.1964, 0.7158, 0.5593]]}}, "measured": ["Measured at 163 K: a = 5.683 Å, b = 12.394 Å and c = 16.849 Å (Cao et al., Inorganic Chemistry, 2011; COD 4327180). The relaxed volume is 2.0% larger. In the measured cell, the relaxed fractional coordinates put every atom within 0.06 Å of its measured place."], "notes_on_the_results": {"notes": ["Relaxed Bi₂I₄O₁₃: space group P2_12_12_1, 76 atoms in the primitive cell, 15.92 Å³ per atom, 6.22 g/cm³", "Neighbours: Bi1 has 7 O at 2.25 to 2.66 Å [1 more O at 3.16 Å]. Bi2 has 8 O (5 at 2.24 to 2.40 and 3 at 2.72 to 2.99 Å). I1, I2 and I4 have 3 O at 1.81 to 1.87 Å [IO₃ trigonal pyramid]. I3 has 4 O at 1.80 to 2.07 Å. O1, O3 and O5 have 1 I at 1.83 to 1.87 Å and 1 Bi at 2.25 to 2.36 Å (I–O–Bi 120 to 143°). O2, O6 and O13 have 1 I at 1.81 Å and 1 Bi at 2.56 to 2.79 Å (I–O–Bi 117 to 135°). O4 and O9 have 1 I at 1.82 Å. O7, O10 and O12 have 1 I at 1.87 to 2.07 Å and 2 Bi at 2.24 to 2.40 Å. O8 has 1 I at 1.83 Å and 2 Bi at 2.64 and 2.72 Å. O11 has 1 I at 1.80 Å and 1 Bi at 2.99 Å (I–O–Bi 120°). The shortest Bi–Bi distance is 3.73 Å.", "Formation energy: −0.612 eV per atom, from rhombohedral Bi (space group R-3m), solid I₂ (space group Cmce) and O₂ molecules.", "Magnetism: no moments survive from a start with parallel spins.", "Band gap (r²SCAN): 3.62 eV, direct, at Γ.", "Band gap in r²SCAN, with spin–orbit coupling: 3.26 eV, against 3.62 eV without it. The edges weren't searched for, so the gap with it may be narrower. With it the gap is direct, or nearly so.", "In r²SCAN the coupling raises the formation energy by 0.068 eV per atom, to −0.544."], "on_the_method": {"caveats": ["The edges weren't searched for, so the gap with spin–orbit coupling may be narrower. With it the gap is direct, or nearly so."]}}, "run_times": {"this_calculation": ["The learned potential PET-MAD, first guess at the structure, which DFT may not use (76 atoms): 23 s on 4 vCPUs (AMD EPYC).", "r²SCAN single point, 2 runs (76 atoms): 40 s (8 k-points, spin-polarised) and 82 s (40 k-points) on 16 vCPUs (AMD EPYC).", "r²SCAN single point (76 atoms, 6 k-points): 41 s on 4 vCPUs (AMD EPYC).", "r²SCAN relaxation (76 atoms, 8 k-points, 11 steps): 4.5 min on 16 vCPUs (AMD EPYC).", "r²SCAN single point with band energies, 2 runs (76 atoms, 8 k-points): 36 s (bands at 10 k-points) and 53 s (bands at 26 k-points) on 16 vCPUs (AMD EPYC).", "r²SCAN+SOC single point with band energies (76 atoms, 6 k-points, bands at 12 k-points): 4.2 min on 16 vCPUs (AMD EPYC).", "Together these used 3.3 vCPU-hours."]}}